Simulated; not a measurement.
{"fragment": "H", "formula": "H", "covered_by": "CH3*, 14 in the cell, or 8.8 a nm²", "face": "MnP-type RhSi(011)", "about": "Part of a network of reactions for the thermal atomic layer deposition of RhSi on itself. The slab was cut from the crystal at rev-vdW-DF2's lattice (a = 5.570, b = 3.107, c = 6.393 Å), and is 7.0 Å thick, with its lowest 50% of atoms held and Si outermost. In rev-vdW-DF2 it had the lowest surface energy of 38 endings of 9 low-index faces that aren't polar, each in its smallest cell, at chemical potentials midway between those of the film's equilibria with its two neighbouring solids. In rev-vdW-DF2's tests of this slab with Cl, CO and an adatom, a finer k-mesh than the energies' moved an energy of adsorption by up to 0.02 eV (1.2%), and more held layers by 0.05 eV (3.8%), where the percentages are of those energies' mean size. The film is taken to be this form of the crystal, though it may grow in another, or be amorphous.", "method": "Plane-wave PAW DFT in our DFT code. rev-vdW-DF2 made the structures and vibrations, from starts that learned potentials proposed, and r²SCAN+rVV10, optB88-vdW and RPBE are single points on those structures. optB88-vdW is close kin to rev-vdW-DF2, so their agreement shows little. RPBE has no dispersion, so it binds large fragments too weakly, to the slab and to each other. A star marks what is adsorbed. Energies are electronic, with no zero-point energy unless they say so. PET-MAD ran with D3 dispersion. The slab is Rh48Si48, with its lowest 48 atoms held, in a cell of 1.58 nm² by 22.5 Å, with a dipole correction. Its k-mesh is 2×2 shifted for structures and 2×2 shifted for energies, which are extrapolated from a Gaussian smearing of 0.2 eV. Each energy had a search for lower electronic states. rev-vdW-DF2's also tested for a magnet, and the other methods have spin only where it found one. In a bond or a structure the slab's atoms are marked (s) and the layer's (l), and z is from the slab's highest atom under the layer alone. Atoms count as bonded within 1.22 times the sum of their covalent radii plus 0.1 Å, and hollows of different stacking aren't told apart. Wavenumbers are with the slab held still, so by the reduced mass the stretch of a bond to one of its atoms is too low, by up to about half where that atom is much the lighter. The layer is held still too, so the stretch of a heavy atom's bond to one of its light atoms can be several times too low. The layer's copies are spectators, and whatever the equation names is added to them. Every structure has that same count, which stay whole on the slab but are arranged anew, and its energy is taken against the layer alone, as its own search arranged it, which needn't be the lowest way. What is added can squeeze the spectators into the rest of a small cell, which can cost more than on a wide face at this coverage. Only a metal atom that is added, bare or in a complex, may bond to spectators, and not if one of its ligands is their like. Any other bond to one counts as another species, and so as another step. Whether such a layer would form, or last at a process's temperature, isn't tested here.", "the_layer_alone_in_rev-vdW-DF2": {"copies_by_their_bonds": {"C to 1 Si": 8, "C to 1 Rh": 4, "C to 2 Rh; H to 1 Rh": 1, "C to 2 Rh": 1}}, "known_errors": ["Against 9 binding energies of H, O and small molecules on Ru, Rh and Ir, derived from measurements, the mean absolute error was 0.33 eV (29% of the mean size) in rev-vdW-DF2, 0.49 (43%) in r²SCAN+rVV10, 0.33 (29%) in optB88-vdW and 0.29 (25%) in RPBE. In rev-vdW-DF2, all of them were too strong. RPBE's error is mostly that of NH₃ and two alkanes, which it binds too weakly or not at all. In rev-vdW-DF2, 7 differences between them of over 0.2 eV (0.61 on average) were 25% off, and 100% had the right sign. So rev-vdW-DF2 missed our pass mark (0.2 eV and 25%, with differences under 50% off and 85% right in sign). Trends between faces are barely tested. No measured case had a halogen, a precursor or a large ligand, or was on Mo or a compound.", "That check is of clean faces. Among spectators only two values were checked, water's binding among O on Ru and CO's barrier to burning among O on Rh (with 0.44 of a layer, against the measured 0.5), and the mean absolute error was 0.18 eV (20% of the mean size) in rev-vdW-DF2, 0.33 (37%) in r²SCAN+rVV10, 0.18 (21%) in optB88-vdW and 0.27 (30%) in RPBE. These are too few for a pass.", "A lower arrangement may exist. A fragment that is no step's reactant has seldom had such a start.", "Of 161 random states and tops on covered faces, a search twice as long from another seed found one lower by over 0.1 eV for 29 (18%), by 1.12 eV at most, and only a higher one for 25. It found one for 1 of the 2 that had none.", "In 14 random cases with no spin in the narrower cells, VASP's r²SCAN+rVV10 gave the saddles' heights over their two ends within 0.008 eV of this program's on average (1.0% of their mean size), and 0.04 eV at worst."], "search": "The learned potential PET-MAD relaxed 64 starts, and then 32 changes to the lowest. Some were set aside, as a spectator rose out of contact with the slab (8 starts). Another learned potential relaxed the lowest again. DFT relaxed 5 of the proposed structures.", "reaction": "0.5 H2(g) → H*", "its_energy_eV": {"covered": {"rev-vdW-DF2": -0.34, "r²SCAN+rVV10": -0.43, "optB88-vdW": -0.27, "RPBE": -0.12, "range": "0.31 eV, 107% of their mean size (0.16 eV without RPBE)", "signs": "agree"}, "clean": {"rev-vdW-DF2": -0.29, "r²SCAN+rVV10": -0.37, "optB88-vdW": -0.31, "RPBE": -0.22}}, "rise_from_the_clean_face_eV": {"rev-vdW-DF2": -0.05, "r²SCAN+rVV10": -0.06, "optB88-vdW": 0.04, "RPBE": 0.1, "range": "0.16 eV, of values near zero (0.10 eV without RPBE)", "signs": "differ"}, "in_rev-vdW-DF2": {"bonded": "H to 1 Rh", "bonded_on_the_clean_face": "H to 1 Si", "bonds_to_the_slab_Å": {"H1–Rh(s)": [1.61]}, "bader_charge_e": -0.11, "work_function_eV": {"the_layer_alone": 4.28, "with_it": 4.26}, "wavenumbers_cm-1": "335 494 1889", "to_the_nearest_spectators_Å": ["H1–H(l) 2.32", "H1–H(l) 2.38", "H1–H(l) 2.81"], "structure_Å": "H1 0.00 0.00 0.33; Rh(s) -0.53 0.39 -1.14; H(l) -0.72 1.36 2.06; H(l) -1.32 -0.73 2.17; H(l) -0.60 -2.59 1.22"}, "run_times": ["a search for a fragment's layers with the learned potential PET-MAD (176 atoms): 6,219 s on 16 vCPUs (AMD EPYC).", "anneals by molecular dynamics, and relaxations with a learned potential, and not DFT (152 atoms): 90 s on one shared H100.", "relaxations with a learned potential, and not DFT, 2 runs (152 to 153 atoms): 1 to 2 s each on one shared H100.", "rev-vdW-DF2 relaxation of a slab in our DFT code, 10 runs (152 to 153 atoms): 101 to 372 s each on 16 vCPUs (AMD EPYC, Intel Xeon).", "rev-vdW-DF2 single point on a slab in our DFT code, with a search for lower electronic states, 3 runs (152 to 153 atoms): 75 to 856 s each on 16 vCPUs (AMD EPYC, Intel Xeon).", "a search for a fragment's poses with the learned potential PET-MAD (97 atoms): 116 s on 16 vCPUs (AMD EPYC).", "a search for a fragment's poses among spectators with the learned potential PET-MAD (153 atoms): 555 s on 16 vCPUs (Intel Xeon).", "r²SCAN+rVV10 single point on a slab in our DFT code, with a search for lower electronic states, 2 runs (152 to 153 atoms): 194 to 240 s each on 16 vCPUs (AMD EPYC, Intel Xeon).", "optB88-vdW single point on a slab in our DFT code, with a search for lower electronic states, 2 runs (152 to 153 atoms): 47 to 62 s each on 16 vCPUs (AMD EPYC, Intel Xeon).", "RPBE single point on a slab in our DFT code, with a search for lower electronic states, 2 runs (152 to 153 atoms): 26 to 30 s each on 16 vCPUs (AMD EPYC).", "rev-vdW-DF2 force constants of an adsorbate by finite differences in our DFT code (153 atoms): 237 s on 16 vCPUs (Intel Xeon)."]}